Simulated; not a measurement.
{"formula": "TmBi2O4Cl", "space_group": "P4/mmm", "property": "band gap under pressure", "method": {"name": "r²SCAN, from cells of slightly less and more volume with the shape and atoms relaxed, at 0 K", "program": "our DFT code", "known_error": "In our tests of r²SCAN on nine mostly stiff crystals without moments, the gap's dE/d ln V was on average 1.0 eV from the measured one and its dE/dP 7 meV per GPa, though a soft crystal's error per GPa can be many times that; none of those tests used our PAW files with 4f in the core."}, "notes": ["With 4f held in the core, the band edges are those of the other electrons, and the real crystal may have a 4f level between them.", "The slopes leave out spin–orbit coupling, which can change them.", "The remaining notes are on the crystal's structure and ground state.", "Tm is calculated as trivalent, with its 4f electrons held in the core, so their moment and levels are left out. Its PAW file is pslibrary's, regenerated with an added f projector that was set by agreement with VASP.", "Tm's empty 4f level may really lie below the conduction band, and narrow the gap.", "The gap in r²SCAN is typically 20 to 30% too narrow, by our tests.", "With spin–orbit coupling a gap in r²SCAN is usually too narrow, so it needn't be nearer the real one than the gap without.", "The ground state's values with spin–orbit coupling are our DFT code's without it, plus the changes that VASP finds in r²SCAN, since our DFT code can't add it with our PAW files that hold 4f electrons in the core."], "caution": "The crystal's structure or ground state is in some doubt; see the notes after the results.", "values": {"gap_slope_with_pressure_meV_per_GPa": -19.3, "gap_slope_with_log_volume_eV": 1.39, "least_direct_gap_slope_with_log_volume_eV": 2.11, "hydrostatic_bulk_modulus_GPa": 71.7}, "structure": {"cell": {"a": 3.83, "c": 8.946}, "sites": [["Tm", "1a", 0, 0, 0], ["Bi", "2h", 0.5, 0.5, 0.2756], ["O", "4i", 0, 0.5, 0.1502], ["Cl", "1b", 0, 0, 0.5]], "relaxed_in": "r²SCAN", "starting_structure": "a measured one from the Crystallography Open Database"}, "ground_state": {"method": "r²SCAN", "program": "our DFT code", "energy_above_hull_meV_per_atom": 0, "band_gap_eV": 1.94, "band_gap_with_spin_orbit_eV": 1.78, "magnetic_order_without_4f_moments": "none"}, "notes_on_the_results": {"notes": ["With 2% less and more volume (steps of 0.02 in ln V), and the shape and atoms relaxed, the pressure changes by +1.52 and −1.35 GPa, which is a bulk modulus of 71.7 GPa. Each 1% of volume changes a by 0.17% and c by 0.65%.", "The r²SCAN gap changes by −26 meV when squeezed and by +29 meV when stretched, so dE/d ln V is 1.39 eV and dE/dP is −19.3 meV per GPa.", "The least direct gap changes by −44 meV when squeezed and by +41 meV when stretched, so its dE/d ln V is 2.11 eV and its dE/dP is −29.4 meV per GPa.", "The remaining notes are on the crystal's structure and ground state.", "The ground state's band edges weren't searched for again with spin–orbit coupling, so its gap with that may be too wide."]}, "run_times": {"this_property": ["Our DFT code, r²SCAN relaxation in a fixed cell, 5 runs (8 atoms, 294 k-points): from 14 s (3 steps) to 27 s (4 steps) on 4 vCPUs (AMD EPYC), summing to 96 s.", "Our DFT code, r²SCAN single point with band energies, 3 runs (8 atoms, 72 k-points): from 7 s (bands at 25 k-points) to 9 s (bands at 27 k-points) on 4 vCPUs (AMD EPYC), summing to 24 s.", "Together these used 8.0 vCPU-minutes."]}}